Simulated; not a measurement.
{"material": "amorphous Al₂Ba₂O₅ on Ge", "family": "amorphous insulators on silicon, germanium and other cubic channels", "design": {"channel": "Ge", "host": "Ba", "guest": "Al", "share": 0.5, "nitrogen": 0}, "what": "one cell of amorphous Al₂Ba₂O₅", "formula": "Al24Ba24O60", "method": "Quenched from the melt with the learned potential PET-MAD, which also gave the vibrations, and relaxed with its cell in r²SCAN (our DFT code). The gap with vibrations is from one snapshot, so its difference from the gap at rest is noisy. A gap is at Γ. It passes over one filled level for every 20 anions, and up to as many empty ones that are spread over fewer than ten atoms. Our DFT code is version 0.2.0, and VASP is version 6.6.1, in our patched build r10. PET-MAD gives forces in two ways, as the gradient of its energy and by a quicker direct prediction, which needn't agree with it. This cell was quenched with the gradient, and the glasses in the method's own check against measurements with the direct forces. The optical permittivity is from r²SCAN in VASP.", "check_against_measurements": {"summary": "This method failed its check, against internal photoemission from one group on 12 channels and photoemission from seven groups on silicon. Between channels, a change in the insulator's conduction edge over the channel's valence edge was 0.68 eV off (root mean square), where 0.5 was allowed and predicting no change gives 0.70. A change of insulator was 0.69 eV off for electrons, against 0.64, and 0.87 for holes, against 0.92. Without silica, both were about twice as far off as predicting no change. Against internal photoemission, the conduction edges of insulators other than silica lay 0.5 eV too low on silicon, on average, and 0.5 eV too high on germanium. Barriers for holes were 0.7 eV too high on average, and Al₂O₃'s and HfO₂'s on silicon 0.9 to 2.3 eV too high. Nine of the alloy channels weren't compared, SiGe among them. The channel's gap, which the barrier for electrons subtracts, is unchecked, as are the density, the permittivity and the bonds.", "properties": {}}, "caveats": ["By our own rule, a cell is partly crystallised if its cations' strongest Bragg peak is over half a perfect crystal's. Glassy ones have 0.15 to 0.4 of it, and some lie between.", "The hybrid's gaps of these glasses can miss those of real films by about 2 eV either way. Silica's is 9.9 eV against a measured 8.9 (Afanas'ev and Stesmans, 2000)."], "quench_ps": 13.8, "partly_crystallised": false, "density_g_cm3": 4.313, "optical_permittivity_zz": 2.98, "gap_ev": {"r2scan": 3.243, "hse06": 4.092, "dielectric_dependent_pbe0": 5.511, "dielectric_dependent_pbe0_with_vibrations": 5.14}, "cations": {"Al": {"anions_around": 4.0, "median_bond_angstrom": 1.767}, "Ba": {"anions_around": 6.167, "median_bond_angstrom": 2.771}}, "largest_force_left_ev_angstrom": 0.042, "structure_from_learned_potential": {"lattice_angstrom": [[12.472, 0.0, 0.0], [0.0, 12.472, 0.0], [0.0, 0.0, 12.472]], "sites_fractional": [["O", 0.7986, 0.6929, 0.7052], ["O", 0.8973, 0.5322, 0.5997], ["Al", 0.8426, 0.2118, 0.0129], ["O", 0.0081, 0.4286, 0.7716], ["O", 0.429, 0.4124, 0.6321], ["Ba", 0.3254, 0.4184, 0.4392], ["O", 0.0712, 0.9006, 0.7502], ["Ba", 0.4653, 0.2063, 0.6586], ["O", 0.4583, 0.0353, 0.3355], ["Al", 0.7447, 0.2747, 0.2401], ["O", 0.4818, 0.8589, 0.4767], ["Ba", 0.714, 0.4668, 0.0377], ["O", 0.2565, 0.9503, 0.875], ["Ba", 0.1367, 0.2088, 0.8855], ["O", 0.8102, 0.3314, 0.3553], ["Ba", 0.2548, 0.5109, 0.7223], ["O", 0.2566, 0.5291, 0.1119], ["Ba", 0.046, 0.6173, 0.4484], ["Ba", 0.85, 0.9541, 0.907], ["O", 0.9459, 0.9719, 0.3464], ["O", 0.8623, 0.9834, 0.7062], ["O", 0.6297, 0.8498, 0.7553], ["Ba", 0.5777, 0.9843, 0.8797], ["Al", 0.3503, 0.9392, 0.9854], ["Ba", 0.2995, 0.953, 0.4575], ["Al", 0.1202, 0.9056, 0.8859], ["O", 0.9888, 0.905, 0.1461], ["Ba", 0.5333, 0.6685, 0.3971], ["Ba", 0.7717, 0.9449, 0.2126], ["O", 0.3376, 0.4513, 0.9244], ["Al", 0.2339, 0.6057, 0.2254], ["Al", 0.8902, 0.2642, 0.4482], ["Ba", 0.0354, 0.2867, 0.1922], ["Al", 0.3037, 0.0148, 0.7505], ["Al", 0.4988, 0.5313, 0.6632], ["O", 0.2108, 0.299, 0.0757], ["O", 0.6471, 0.5139, 0.6796], ["O", 0.4424, 0.014, 0.7456], ["O", 0.0927, 0.7439, 0.5846], ["Al", 0.7674, 0.5907, 0.6156], ["O", 0.332, 0.7143, 0.2393], ["O", 0.1979, 0.5364, 0.3394], ["Ba", 0.6471, 0.4014, 0.4794], ["Al", 0.1675, 0.8134, 0.6774], ["O", 0.8235, 0.2972, 0.1256], ["O", 0.627, 0.3395, 0.1978], ["O", 0.2247, 0.7138, 0.7603], ["Al", 0.4572, 0.1642, 0.3948], ["Al", 0.6954, 0.1154, 0.4109], ["O", 0.8236, 0.1364, 0.4778], ["Al", 0.952, 0.0701, 0.4423], ["O", 0.263, 0.1472, 0.7345], ["O", 0.1751, 0.8976, 0.2999], ["Al", 0.0192, 0.0272, 0.0819], ["O", 0.003, 0.1977, 0.3938], ["O", 0.0267, 0.1351, 0.7348], ["O", 0.4112, 0.0631, 0.0131], ["O", 0.4258, 0.2586, 0.2961], ["Ba", 0.5434, 0.228, 0.0137], ["Al", 0.4728, 0.4972, 0.9064], ["O", 0.4947, 0.4683, 0.3335], ["Ba", 0.1447, 0.2077, 0.5768], ["O", 0.4415, 0.8385, 0.9491], ["O", 0.4503, 0.6204, 0.5698], ["Ba", 0.9606, 0.7078, 0.0748], ["O", 0.6547, 0.2913, 0.6771], ["Al", 0.9985, 0.0084, 0.6829], ["Al", 0.0551, 0.9569, 0.2617], ["O", 0.079, 0.782, 0.9349], ["Ba", 0.7426, 0.8618, 0.5924], ["Ba", 0.4421, 0.7959, 0.6846], ["O", 0.6723, 0.9795, 0.4217], ["O", 0.2626, 0.916, 0.6532], ["Al", 0.661, 0.396, 0.7669], ["O", 0.4609, 0.5811, 0.791], ["Al", 0.916, 0.4196, 0.8801], ["Al", 0.4931, 0.3682, 0.2361], ["O", 0.3475, 0.1698, 0.4845], ["Al", 0.9864, 0.4277, 0.6301], ["O", 0.9102, 0.5358, 0.9602], ["Al", 0.3016, 0.408, 0.0587], ["O", 0.5902, 0.8457, 0.2684], ["O", 0.584, 0.1916, 0.4554], ["O", 0.734, 0.1574, 0.9412], ["O", 0.9371, 0.2904, 0.9401], ["Ba", 0.2709, 0.6871, 0.9601], ["O", 0.0319, 0.0262, 0.5465], ["O", 0.758, 0.8153, 0.0148], ["Ba", 0.5076, 0.7469, 0.118], ["O", 0.1369, 0.7044, 0.1817], ["O", 0.4282, 0.3689, 0.1105], ["O", 0.5653, 0.3919, 0.8739], ["O", 0.7823, 0.4076, 0.8346], ["Ba", 0.6705, 0.6932, 0.863], ["O", 0.9241, 0.3149, 0.5724], ["O", 0.5411, 0.5754, 0.0022], ["Al", 0.548, 0.9289, 0.3737], ["O", 0.0635, 0.0146, 0.9524], ["O", 0.7106, 0.6175, 0.4925], ["Al", 0.2307, 0.8105, 0.2036], ["O", 0.2773, 0.8861, 0.0944], ["O", 0.0964, 0.0791, 0.1892], ["O", 0.9029, 0.0999, 0.0714], ["Ba", 0.986, 0.6623, 0.7655], ["O", 0.116, 0.4445, 0.5752], ["Ba", 0.3067, 0.1229, 0.1774], ["Ba", 0.8303, 0.2005, 0.7295], ["O", 0.7208, 0.1413, 0.2737]]}, "structure_after_r2scan": {"lattice_angstrom": [[12.028, -0.483, -0.208], [-0.483, 12.271, -0.209], [-0.208, -0.209, 12.817]], "sites_fractional": [["O", 0.8085, 0.7162, 0.7209], ["O", 0.8772, 0.5344, 0.6025], ["Al", 0.8225, 0.2166, 0.0131], ["O", 0.9907, 0.4204, 0.7633], ["O", 0.4436, 0.4078, 0.5961], ["Ba", 0.3256, 0.3873, 0.4239], ["O", 0.0691, 0.9054, 0.7443], ["Ba", 0.491, 0.2106, 0.6559], ["O", 0.4471, 0.0227, 0.3374], ["Al", 0.7688, 0.2762, 0.2473], ["O", 0.4828, 0.8648, 0.4865], ["Ba", 0.67, 0.4196, 0.042], ["O", 0.2598, 0.95, 0.885], ["Ba", 0.1332, 0.2358, 0.8983], ["O", 0.8558, 0.333, 0.355], ["Ba", 0.2564, 0.5821, 0.6537], ["O", 0.2884, 0.5311, 0.1264], ["Ba", 0.0368, 0.6117, 0.4417], ["Ba", 0.8502, 0.8991, 0.8541], ["O", 0.9565, 0.9695, 0.3375], ["O", 0.8664, 0.9926, 0.681], ["O", 0.6485, 0.8812, 0.7751], ["Ba", 0.6093, 0.9902, 0.9414], ["Al", 0.3566, 0.9092, 0.9856], ["Ba", 0.2798, 0.9291, 0.4599], ["Al", 0.1143, 0.9103, 0.8843], ["O", 0.9649, 0.9079, 0.1284], ["Ba", 0.5182, 0.6666, 0.408], ["Ba", 0.7553, 0.9343, 0.2051], ["O", 0.3336, 0.4156, 0.9374], ["Al", 0.2201, 0.5925, 0.2297], ["Al", 0.9181, 0.2577, 0.449], ["Ba", 0.0571, 0.3098, 0.2144], ["Al", 0.3192, 0.033, 0.78], ["Al", 0.4964, 0.5306, 0.6585], ["O", 0.228, 0.2913, 0.096], ["O", 0.646, 0.5327, 0.6871], ["O", 0.4639, 0.0435, 0.7967], ["O", 0.1492, 0.7561, 0.5632], ["Al", 0.763, 0.614, 0.6279], ["O", 0.3053, 0.7144, 0.2735], ["O", 0.1634, 0.5028, 0.3192], ["Ba", 0.6785, 0.4022, 0.4822], ["Al", 0.1758, 0.8332, 0.6798], ["O", 0.8448, 0.2926, 0.1337], ["O", 0.6555, 0.3555, 0.2417], ["O", 0.2102, 0.7365, 0.7712], ["Al", 0.4634, 0.1533, 0.3993], ["Al", 0.7092, 0.1089, 0.403], ["O", 0.8453, 0.1252, 0.4662], ["Al", 0.976, 0.0639, 0.4395], ["O", 0.2892, 0.1697, 0.7775], ["O", 0.1737, 0.9124, 0.2629], ["Al", 0.9871, 0.0316, 0.0593], ["O", 0.0408, 0.1987, 0.4116], ["O", 0.0457, 0.1437, 0.7284], ["O", 0.4194, 0.0337, 0.0368], ["O", 0.434, 0.2471, 0.3031], ["Ba", 0.4562, 0.2165, 0.9398], ["Al", 0.4552, 0.4835, 0.8893], ["O", 0.491, 0.4656, 0.3385], ["Ba", 0.1739, 0.2182, 0.5999], ["O", 0.454, 0.8219, 0.9413], ["O", 0.4498, 0.6381, 0.5888], ["Ba", 0.928, 0.705, 0.0694], ["O", 0.6831, 0.3141, 0.6764], ["Al", 0.0093, 0.0144, 0.6724], ["Al", 0.0464, 0.9676, 0.2356], ["O", 0.0458, 0.7907, 0.9277], ["Ba", 0.7205, 0.8686, 0.5813], ["Ba", 0.4532, 0.826, 0.711], ["O", 0.6749, 0.9709, 0.4061], ["O", 0.2786, 0.9443, 0.6693], ["Al", 0.6713, 0.4166, 0.7694], ["O", 0.4348, 0.5622, 0.7803], ["Al", 0.9212, 0.4284, 0.8839], ["Al", 0.5108, 0.3592, 0.2485], ["O", 0.3574, 0.1645, 0.4904], ["Al", 0.9702, 0.4326, 0.6282], ["O", 0.9929, 0.5399, 0.9519], ["Al", 0.3251, 0.403, 0.0763], ["O", 0.5654, 0.8268, 0.2696], ["O", 0.6016, 0.1834, 0.4559], ["O", 0.683, 0.2139, 0.9681], ["O", 0.9163, 0.2926, 0.9304], ["Ba", 0.2035, 0.641, 0.9635], ["O", 0.0563, 0.02, 0.5435], ["O", 0.7414, 0.8026, 0.0189], ["Ba", 0.4748, 0.7129, 0.118], ["O", 0.1217, 0.6806, 0.1696], ["O", 0.4587, 0.3642, 0.1184], ["O", 0.5497, 0.3883, 0.8427], ["O", 0.7811, 0.4605, 0.8582], ["Ba", 0.6394, 0.6938, 0.8698], ["O", 0.9151, 0.3098, 0.5736], ["O", 0.5312, 0.561, 0.9882], ["Al", 0.5367, 0.9197, 0.371], ["O", 0.0579, 0.0225, 0.9441], ["O", 0.7097, 0.6519, 0.5092], ["Al", 0.2197, 0.7972, 0.1975], ["O", 0.2815, 0.8326, 0.0799], ["O", 0.0701, 0.0936, 0.1679], ["O", 0.8585, 0.0803, 0.0247], ["Ba", 0.9917, 0.6525, 0.7714], ["O", 0.0949, 0.4686, 0.5664], ["Ba", 0.3066, 0.103, 0.1808], ["Ba", 0.8396, 0.1986, 0.7304], ["O", 0.7326, 0.14, 0.2729]]}, "run_times": ["r²SCAN and HSE06 on the channel's crystal in our DFT code (8 atoms): 44 s on 16 vCPUs (Intel Xeon).", "melt and quench of the insulator on the channel with PET-MAD, 10 runs (230 atoms): 974 to 2,464 s each on 16 vCPUs (AMD EPYC).", "r²SCAN relaxation of the stack in our DFT code, 10 runs (230 atoms): 240 to 545 s each on 16 vCPUs (AMD EPYC, Intel Xeon).", "melt, quench and vibrations of the glass with PET-MAD, on its energy's gradient, 6 runs (108 atoms): 2,000 to 3,455 s each on 4 vCPUs (AMD EPYC, Intel Xeon).", "r²SCAN relaxation of the glass in our DFT code, 6 runs (108 atoms): 243 to 555 s each on 16 vCPUs (AMD EPYC, Intel Xeon).", "levels of the glass in our DFT code, once with HSE06 and twice with dielectric-dependent PBE0, 6 runs (108 atoms): 201 to 757 s each on 16 vCPUs (AMD EPYC, Intel Xeon)."]}